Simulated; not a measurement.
{"formula": "Bi2MgTiO6", "space_group": "P1", "property": "Bader charges", "method": {"name": "r²SCAN, with Bader's analysis of the density", "program": "our DFT code", "known_error": "In our tests on over 100 crystals, our DFT code's and VASP's mean charges of an element differed by 0.01 e in the median, and by about 0.3 e at most, in perchlorates, where our DFT code's match a calculation with all the electrons."}, "notes": ["Sites are numbered by element in the order of the structure's list, and are given only where an element's atoms differ by 0.05 e or more.", "A Bader charge is not an oxidation state: in a salt it's usually smaller, and in an alloy it also counts how the atoms share the space.", "Our own script averages the atoms' charges, and gives any maximum of the density on a bond between two like atoms of a non-metal or metalloid to those atoms.", "The values leave out spin–orbit coupling.", "The remaining notes are on the crystal's structure and ground state.", "With spin–orbit coupling a gap in r²SCAN is usually too narrow, so it needn't be nearer the real one than the gap without."], "structure": {"cell": {"a": 5.42, "b": 5.426, "c": 5.935, "alpha": 62.75, "beta": 64.53, "gamma": 88.65}, "sites": [["Bi", "1a", 0, 0, 0], ["Bi", "1a", 0.4697, 0.5579, -0.0047], ["Mg", "1a", 0.3232, 0.8434, 0.4232], ["Ti", "1a", 0.8179, 0.3208, 0.409], ["O", "1a", 0.1292, 0.644, 0.3057], ["O", "1a", 0.144, 0.1694, 0.2811], ["O", "1a", 0.1557, 0.6868, 0.8373], ["O", "1a", 0.6428, 0.646, 0.3012], ["O", "1a", 0.6451, 0.1497, 0.2929], ["O", "1a", 0.6525, 0.1139, 0.7907]], "relaxed_in": "r²SCAN", "starting_structure": "a calculated one from the Alexandria database"}, "values": {"mean_charges_e": {"Bi": 1.93, "Mg": 1.76, "Ti": 2.27, "O": -1.31}, "charges_of_unlike_sites_e": {"O1": -1.33, "O2": -1.33, "O3": -1.39, "O4": -1.32, "O5": -1.3, "O6": -1.22}, "mean_basin_volumes_Å3": {"Bi": 19.6, "Mg": 4.8, "Ti": 7.4, "O": 14.2}}, "ground_state": {"method": "r²SCAN", "program": "our DFT code", "energy_above_hull_meV_per_atom": 25, "magnetic_order": "none"}, "notes_on_the_results": {"notes": ["The remaining notes are on the crystal's structure and ground state.", "Another structure of this formula, one from the Materials Project in space group R3, lies 11 meV per atom below the crystal.", "Without spin–orbit coupling, a wide gap in r²SCAN of an oxide of Bi is typically within about 10% of the measured edge of absorption."]}, "run_times": {"this_property": ["Our DFT code, r²SCAN single point with Bader charges (10 atoms, 294 k-points): 13 s on 16 vCPUs (AMD EPYC)."]}}